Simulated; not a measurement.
{"formula": "Y2RuSnC", "space_group": "P4/mmm", "property": "Mössbauer parameters", "of": {"nucleus": "119Sn"}, "method": {"name": "r²SCAN", "program": "dft", "known_error": "In our tests its isomer shifts missed 27 measured ones by 0.12 mm/s on average, and its splittings were typically a quarter off, and too large for tin(II)."}, "notes": ["The parameters are for atoms at rest. Velocities are for the γ ray of 23.87 keV. The splitting has the sign of eQVzz, for the excited level's tabulated quadrupole moment Q of −132 mb (Stone, IAEA, INDC(NDS)-0833, 2021).", "The isomer shift is against CaSnO₃ or SnO₂, from the density at the nucleus by a straight line that is fitted to the measured shifts of 27 sites. How well it ranks similar crystals hasn't been tested.", "Spin–orbit coupling is left out, which can move the gradients at and beside Sn. In our tests it moved some heavy elements' by next to nothing, and Bi's in Bi₂Se₃ by over half."], "values": {"sites": {"Sn": {"isomer_shift_mm_per_s": 2.02, "quadrupole_splitting_mm_per_s": 1.25, "Vzz_1e21_V_per_m2": -15.1, "asymmetry": 0, "Vzz_axis": "along c"}}}, "structure": {"cell": {"a": 4.987, "c": 3.975}, "sites": [["Y", "2e", 0, 0.5, 0.5], ["Ru", "1a", 0, 0, 0], ["Sn", "1c", 0.5, 0.5, 0], ["C", "1b", 0, 0, 0.5]], "relaxed_in": "r²SCAN", "starting_structure": "a calculated one from the Alexandria database"}, "ground_state": {"method": "r²SCAN", "program": "dft", "energy_above_hull_meV_per_atom": 63, "magnetic_order": "none"}, "notes_on_the_results": {"notes": ["By Löwdin's projections, Sn's valence shell holds 1.38 s and 3.05 p electrons, of which the p orbital along the axis of Vzz holds 1.07 electrons, and the two across it 0.99 each on average. These counts move charge from anions to cations, so they compare only between sites with like neighbours, and to about 0.03 electron. In our tests an imbalance of under 0.2 electron followed the gradient poorly. In a few test crystals an s electron was worth about +3.6 mm/s of shift, and a p electron −0.4."]}, "run_times": {"this_property": ["r²SCAN single point with electric field gradients, 2 runs (5 atoms): 15 s (1,782 k-points) and 27 s (4,056 k-points) on 4 vCPUs (AMD EPYC).", "r²SCAN single point (5 atoms, 882 k-points): 11 s on 4 vCPUs (AMD EPYC).", "Together these used 3.5 vCPU-minutes."]}}